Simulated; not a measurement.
{"formula": "C38H38O2", "space_group": "P-1", "property": "relaxed structure and formation energy", "method": {"name": "r²SCAN+rVV10", "program": "dft", "known_error": "On molecular and organic crystals with hydrogen in our tests, none with a Hubbard U, it put 14 formation energies 0.1 eV per atom below their measured enthalpies, and made volumes 5% too small, on average. Its competing phases and elements may have used any of our builds. Put on one zero, their energies agreed within 0.13 meV per atom in nine of ten, but about one magnetic run in fifty ended in another state."}, "notes": ["The hull is built from a list of measured and predicted phases of these elements, in the same method. Most of those were relaxed by a learned potential and then loosely by DFT, which in a few left the potential's cell as it was.", "The formation energy leaves out zero-point energy, which matters with so much hydrogen.", "The cohesive energy is relative to free atoms, and not to free molecules.", "An organic compound can lie far above the hull and still keep, since its bonds change only over high barriers.", "The groups are judged by their atoms' distances, and leave out bonds to metals.", "A label such as C1 counts that element's sites, in the structure's order.", "The formation energy is relative to graphite, H₂ molecules and O₂ molecules.", "Our list of phases has no other structure of this formula, so none was compared."], "caution": "Some of these results are doubtful; see the notes after them.", "structure": {"cell": {"a": 5.397, "b": 8.008, "c": 15.642, "alpha": 92.94, "beta": 95.06, "gamma": 91.81}, "sites": [["C", "2i", 0.0099, 0.1411, 0.0605], ["C", "2i", 0.0078, 0.2845, 0.1222], ["C", "2i", 0.0303, 0.6191, 0.2221], ["C", "2i", 0.0356, 0.758, 0.2792], ["C", "2i", 0.0939, 0.2586, 0.4504], ["C", "2i", 0.1169, 0.7586, 0.6214], ["C", "2i", 0.164, 0.993, 0.9346], ["C", "2i", 0.1755, 0.1352, 0.9952], ["C", "2i", 0.208, 0.3513, 0.1709], ["C", "2i", 0.2083, 0.4966, 0.2306], ["C", "2i", 0.225, 0.778, 0.3455], ["C", "2i", 0.2527, 0.5959, 0.6228], ["C", "2i", 0.2945, 0.9051, 0.6086], ["C", "2i", 0.3274, 0.9928, 0.8681], ["C", "2i", 0.3512, 0.2675, 0.985], ["C", "2i", 0.3982, 0.5185, 0.299], ["C", "2i", 0.4071, 0.6595, 0.3556], ["C", "2i", 0.4995, 0.1198, 0.8625], ["C", "2i", 0.5116, 0.2588, 0.9221], ["H", "2i", 0.0201, 0.2854, 0.5124], ["H", "2i", 0.1043, 0.1491, 0.7298], ["H", "2i", 0.0375, 0.778, 0.6832], ["H", "2i", 0.1123, 0.3929, 0.8314], ["H", "2i", 0.1735, 0.6644, 0.869], ["H", "2i", 0.1243, 0.4894, 0.6286], ["H", "2i", 0.1947, 0.1429, 0.4549], ["H", "2i", 0.2265, 0.3595, 0.4395], ["H", "2i", 0.1978, 0.0227, 0.6069], ["H", "2i", 0.2343, 0.8876, 0.3895], ["H", "2i", 0.3121, 0.8898, 0.82], ["H", "2i", 0.3843, 0.291, 0.1676], ["H", "2i", 0.3426, 0.5769, 0.5628], ["H", "2i", 0.3572, 0.3772, 0.0285], ["H", "2i", 0.377, 0.886, 0.5475], ["H", "2i", 0.3527, 0.6404, 0.0831], ["H", "2i", 0.3756, 0.8845, 0.1881], ["H", "2i", 0.4456, 0.9181, 0.66], ["H", "2i", 0.4447, 0.3219, 0.5931], ["O", "2i", 0.438, 0.606, 0.6941]], "relaxed_in": "r²SCAN+rVV10", "before_relaxation": {"source": "a measured one from the Crystallography Open Database", "space_group": "P-1", "cell": {"a": 5.571, "b": 8.283, "c": 15.964, "alpha": 92.86, "beta": 96.9, "gamma": 93.15}, "sites": [["C", "2i", 0.0106, 0.1412, 0.0555], ["C", "2i", 0.0171, 0.2872, 0.1137], ["C", "2i", 0.0412, 0.6021, 0.2194], ["C", "2i", 0.0556, 0.739, 0.274], ["C", "2i", 0.0765, 0.254, 0.4466], ["C", "2i", 0.1343, 0.7611, 0.6248], ["C", "2i", 0.1555, 0.9901, 0.9364], ["C", "2i", 0.1656, 0.1329, 0.9921], ["C", "2i", 0.1915, 0.3375, 0.1718], ["C", "2i", 0.2055, 0.4824, 0.2296], ["C", "2i", 0.2399, 0.7578, 0.3398], ["C", "2i", 0.2662, 0.6067, 0.6241], ["C", "2i", 0.3029, 0.9084, 0.6175], ["C", "2i", 0.3161, 0.9859, 0.8732], ["C", "2i", 0.336, 0.2633, 0.9799], ["C", "2i", 0.3926, 0.5049, 0.2974], ["C", "2i", 0.4086, 0.6424, 0.3521], ["C", "2i", 0.4781, 0.1121, 0.8657], ["C", "2i", 0.4863, 0.2528, 0.9194], ["H", "2i", 0.0145, 0.2671, 0.5], ["H", "2i", 0.0578, 0.1831, 0.7339], ["H", "2i", 0.0673, 0.7731, 0.6786], ["H", "2i", 0.0824, 0.4098, 0.8255], ["H", "2i", 0.1178, 0.6511, 0.8922], ["H", "2i", 0.154, 0.5145, 0.6281], ["H", "2i", 0.1653, 0.158, 0.4455], ["H", "2i", 0.1819, 0.3464, 0.4392], ["H", "2i", 0.216, 0.0047, 0.6225], ["H", "2i", 0.2511, 0.8493, 0.3766], ["H", "2i", 0.31, 0.8949, 0.8363], ["H", "2i", 0.3245, 0.2741, 0.1777], ["H", "2i", 0.3371, 0.5927, 0.5718], ["H", "2i", 0.3435, 0.3576, 0.0145], ["H", "2i", 0.3632, 0.902, 0.5637], ["H", "2i", 0.4043, 0.6609, 0.0866], ["H", "2i", 0.4163, 0.8948, 0.1751], ["H", "2i", 0.4361, 0.9117, 0.6618], ["H", "2i", 0.4673, 0.3435, 0.6032], ["O", "2i", 0.4523, 0.617, 0.6946]]}}, "values": {"formation_energy_eV_per_atom": -0.073, "energy_above_hull_meV_per_atom": 149, "cohesive_energy_eV_per_atom": 5.04, "band_gap_eV": 1.45, "gap_is_direct": false, "least_direct_gap_eV": 1.49, "density_g_per_cm3": 1.3, "volume_Å3_per_atom": 8.62, "magnetic_order": "none", "covalent_groups_of_non_metals_per_formula_unit": {"C38H38O2": 1}, "dimensions_of_bonding": 0, "is_polar": false, "nearest_neighbours_Å": {"C–H": 1.08, "C–C": 1.35, "C–O": 1.36}, "neighbours": {"C1, C7, C8 and C10": "3 C at 1.40 to 1.46 Å", "C2, C3, C4, C9, C11, C14, C15, C17, C18 and C19": "1 H at 1.08 to 1.09 Å and 2 C at 1.35 to 1.46 Å (C–C–C 119 to 125°)", "C5 and C13": "3 H at 1.09 to 1.10 Å and 1 C at 1.52 Å", "C6": "1 H at 1.10 Å and 3 C at 1.52 Å", "C12": "2 H at 1.09 and 1.10 Å (109° apart), 1 O at 1.43 Å and 1 C at 1.52 Å (O–C–C 109°)", "C16": "1 O at 1.36 Å and 2 C at 1.40 and 1.42 Å", "H1, H2, H3, H4, H5, H6, H7, H8, H9, H10, H11, H12, H13, H14, H15, H16, H17, H18 and H19": "1 C at 1.08 to 1.10 Å", "O": "2 C at 1.36 and 1.43 Å (118° apart)"}, "lowest_mixture_of_other_formulas": [{"formula": "CH4", "space_group": "I-43m", "share_of_atoms": 0.545, "formation_energy_eV_per_atom": -0.258, "structure_is_from": "the Materials Project"}, {"formula": "C", "share_of_atoms": 0.378}, {"formula": "H2O", "space_group": "R-3", "share_of_atoms": 0.077, "formation_energy_eV_per_atom": -1.067, "structure_is_from": "the Materials Project"}], "energy_above_that_mixture_meV_per_atom": 149}, "measured": ["Measured at 293 K: a = 5.571 Å, b = 8.283 Å, c = 15.964 Å, α = 92.86°, β = 96.90° and γ = 93.15° (Chem.Commun., 2015; COD 7116536). The relaxed volume is 7.8% smaller. In the measured cell, the relaxed fractional coordinates put every atom but H within 0.22 Å of its measured place, and every H within 0.53 Å. A measured place of H is often rough, above all where it was found with X-rays, which hardly see H and put it too near the atom that it is bonded to."], "notes_on_the_results": {"notes": ["DFT reaches this structure both by itself and after a learned potential has taken the relaxation's first steps. No distortion of lower symmetry was looked for, except any that an order of spins or orbitals brings, so the crystal may be unstable against one.", "Its volume ends 8% smaller than in the measured structure from which it began. The calculation leaves out thermal and zero-point expansion.", "The strongest bonds, judged by their lengths, form separate C₃₈H₃₈O₂ groups, and the shortest contact between those is H–H at 2.22 Å. Between atoms other than H it is C–O at 3.45 Å.", "No moments survive from a start with parallel spins.", "The band gap is indirect, from the zone-boundary point k = (−0.5, 0.5, 0.5) to the zone-boundary point k = (0.5, 0, 0). The least direct gap lies at the zone-boundary point k = (−0.5, 0.5, 0.5). Here k is in the reciprocal axes of the conventional cell.", "In our tests on crystals of molecules, so narrow a gap in r²SCAN+rVV10 was typically 25 to 40% narrower than HSE06's, which may itself be too narrow."]}, "run_times": {"relaxation_and_ground_state": ["The learned potential PET-MAD, first guess at the structure, which DFT may not use (78 atoms): 40 s on 4 vCPUs (Intel Xeon).", "r²SCAN+rVV10 single point, 2 runs (78 atoms, spin-polarised): 12 s (12 k-points) and 46 s (16 k-points) on 16 vCPUs.", "r²SCAN+rVV10 relaxation, 5 runs (78 atoms): from 12 s (18 k-points, 2 steps) to 60 s (70 k-points, 2 steps) on 16 vCPUs, summing to 2.4 min.", "r²SCAN+rVV10 single point with band energies, 3 runs (78 atoms, 18 k-points): from 12 s (bands at 15 k-points) to 19 s (bands at 64 k-points) on 16 vCPUs (AMD EPYC), summing to 44 s.", "Together these used 68 vCPU-minutes."]}}